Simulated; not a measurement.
{"material": "Ge₀.₉₃₇₅Sn₀.₀₆₂₅/In₀.₁₂₅Ga₀.₈₇₅As on Ge(110)", "family": "junctions between semiconductors of different families", "design": {"substrate": "Ge", "face": "110", "first": "Ge0.9375Sn0.0625", "second": "In0.125Ga0.875As"}, "junction": "Ge₀.₉₃₇₅Sn₀.₀₆₂₅/In₀.₁₂₅Ga₀.₈₇₅As on Ge(110)", "substrate": "Ge", "face": "110", "method": "VASP. Each layer is strained to the substrate's lattice and relaxed in r²SCAN+rVV10. Its band edges are HSE06's, plus the shift that spin–orbit coupling gives the valence edge in r²SCAN. A superlattice of the two, relaxed in r²SCAN, lines them up. An alloy's conduction edge is the centre of its lowest unfolded valley. Its valence edge comes from the centre of its cell's three top levels, split again by the standard three-band formula, with its parents' calculated splitting under this strain and the cell's own strength of spin–orbit coupling.", "check_against_measurements": {"summary": "Against 14 measured junctions between families, the barrier for holes missed by 0.38 eV on average and by up to 0.75. Ten have germanium or its tin alloy as one side, six of them from one laboratory, and all ten steps came out too large in size. Only two join a III–V to a II–VI, and both came out about 0.2 eV too small. The other two, with silicon and copper chloride, came out 0.6 eV too small, and silicon-rich layers were left out of these rules after that was seen. Ten were measured on (001), where the offset depends on the interface's make-up, and all were calculated on (110). Barriers for electrons missed by 0.34 on average, their changes were no better than predicting none, and the gaps weren't scored.", "properties": {"barrier for holes": {"bar": "missed, with values 0.38 eV off on average against a bar of 0.34, though its error in a change is 0.17 where predicting no change has 0.49", "least_change_taken_as_resolved": "0.65 eV"}}, "failed": {"barrier for electrons": "an error in a change of 0.34 eV, against a bar of 0.17 and 0.33 for predicting no change"}}, "limits": "The atoms are at rest and the interfaces abrupt. Each layer is taken as coherent and uniform, whether or not it could be grown so. This method's gaps are mostly too small, by up to about 0.3 eV in cubic III–V compounds, 0.5 in cubic II–VI ones and 0.9 in ZnO, so it can close a narrow gap that is really open. Real interfaces between families mix and dope each other, which is left out. Against the centre of the top levels in cells of 256 atoms, in r²SCAN without spin–orbit coupling, an alloy's valence edge was mostly within 0.04 eV, but up to 0.12 too low in alloys of very unlike anions, whose highest, partly localised level lay up to 0.18 above it. The small cell also mixes the valleys, so the conduction edge can lie 0.3 eV above the cell's lowest level, and is then uncertain by about 0.1.", "definition": "A barrier is the step in energy that a carrier meets in passing from the first layer into the second, as the mean of the superlattice's two interfaces. For electrons it is the second layer's conduction edge less the first's, and for holes the first layer's valence edge less the second's.", "barriers_eV": {"HSE06": {"electrons": -0.011, "holes": 0.635}, "HSE06 with spin–orbit coupling": {"electrons": -0.011, "holes": 0.64}}, "alignment_as_calculated": "of type II, with electrons in the second layer and holes in the first, whose edges lie 0.47 eV apart (within the method's error of touching), though its smaller barrier is near enough to zero for the method's error to change the type", "first_layer": {"material": "Ge0.9375Sn0.0625", "cell": "one special quasirandom structure of 32 atoms", "unstrained_a_by_Vegards_law_A": 5.705, "mean_strain_in_plane_percent": -0.96, "strain_along_growth_axis_percent": 0.59, "mean_tensile_stress_in_plane_GPa": -1.8, "mean_bond_lengths_A": {"Ge–Ge": 2.445, "Ge–Sn": 2.568}, "band_gap_eV": {"HSE06": 0.585, "HSE06 with spin–orbit coupling": 0.482}, "HSE06_valleys_above_conduction_edge_eV": {"L": [0.16, 0.18, 0.0, 0.01], "Γ": [0.06], "Δ": [0.37, 0.37, 0.25], "X": [0.48, 0.53, 0.34]}, "splitting_of_top_two_valence_bands_from_its_parents_under_this_strain_eV": 0.075, "small_cells_own_highest_level_above_the_valence_edge_eV": 0.0, "structure_before_relaxing": {"cell_A": [[7.99, 0.0, 0.0], [0.0, 11.3, 0.0], [0.0, 0.0, 8.115]], "symbols": ["Ge", "Ge", "Ge", "Ge", "Ge", "Ge", "Ge", "Ge", "Ge", "Ge", "Ge", "Ge", "Ge", "Sn", "Ge", "Ge", "Ge", "Ge", "Ge", "Ge", "Ge", "Ge", "Ge", "Ge", "Ge", "Ge", "Ge", "Ge", "Ge", "Ge", "Ge", "Sn"], "positions_A": [[0.0, 0.0, 1.014], [0.0, 1.412, 3.043], [1.998, 2.825, 3.043], [1.998, 4.238, 1.014], [0.0, 0.0, 5.072], [0.0, 1.412, 7.101], [1.998, 2.825, 7.101], [1.998, 4.238, 5.072], [0.0, 5.65, 1.014], [0.0, 7.062, 3.043], [1.998, 8.475, 3.043], [1.998, 9.888, 1.014], [0.0, 5.65, 5.072], [0.0, 7.062, 7.101], [1.998, 8.475, 7.101], [1.998, 9.888, 5.072], [3.995, 0.0, 1.014], [3.995, 1.412, 3.043], [5.993, 2.825, 3.043], [5.993, 4.238, 1.014], [3.995, 0.0, 5.072], [3.995, 1.412, 7.101], [5.993, 2.825, 7.101], [5.993, 4.238, 5.072], [3.995, 5.65, 1.014], [3.995, 7.062, 3.043], [5.993, 8.475, 3.043], [5.993, 9.888, 1.014], [3.995, 5.65, 5.072], [3.995, 7.062, 7.101], [5.993, 8.475, 7.101], [5.993, 9.888, 5.072]]}, "structure_after_relaxing": {"cell_A": [[7.99, 0.0, 0.0], [0.0, 11.3, 0.0], [0.0, 0.0, 8.116]], "symbols": ["Ge", "Ge", "Ge", "Ge", "Ge", "Ge", "Ge", "Ge", "Ge", "Ge", "Ge", "Ge", "Ge", "Sn", "Ge", "Ge", "Ge", "Ge", "Ge", "Ge", "Ge", "Ge", "Ge", "Ge", "Ge", "Ge", "Ge", "Ge", "Ge", "Ge", "Ge", "Sn"], "positions_A": [[0.003, 0.005, 1.016], [0.017, 1.429, 3.03], [2.015, 2.831, 3.028], [2.011, 4.206, 1.03], [0.086, 0.081, 5.074], [0.017, 1.43, 7.116], [1.997, 2.853, 7.116], [2.012, 4.211, 5.055], [0.013, 5.556, 1.098], [0.019, 7.027, 3.023], [2.002, 8.481, 3.04], [2.014, 9.906, 1.027], [-0.002, 5.581, 4.983], [0.014, 7.033, 7.113], [2.08, 8.563, 7.098], [2.018, 9.915, 5.055], [3.994, 0.028, 1.034], [3.98, 1.429, 3.031], [5.977, 2.808, 3.043], [5.975, 4.207, 1.03], [3.916, 0.106, 5.06], [3.98, 1.433, 7.118], [5.994, 2.831, 7.1], [5.976, 4.209, 5.055], [3.975, 5.634, 1.015], [3.981, 7.033, 3.026], [5.995, 8.399, 2.957], [5.977, 9.901, 1.037], [3.994, 5.658, 5.071], [3.972, 7.04, 7.118], [5.901, 8.482, 7.197], [5.981, 9.896, 5.058]]}}, "second_layer": {"material": "In0.125Ga0.875As", "cell": "one special quasirandom structure of 32 atoms", "unstrained_a_by_Vegards_law_A": 5.705, "mean_strain_in_plane_percent": -0.96, "strain_along_growth_axis_percent": 0.6, "mean_tensile_stress_in_plane_GPa": -1.6, "mean_bond_lengths_A": {"Ga–As": 2.444, "In–As": 2.575}, "band_gap_eV": {"HSE06": 1.209, "HSE06 with spin–orbit coupling": 1.11}, "HSE06_valleys_above_conduction_edge_eV": {"Γ": [0.0], "L": [0.54, 0.55, 0.38, 0.38], "Δ": [0.77, 0.77, 0.66], "X": [0.79, 0.79, 0.66]}, "splitting_of_top_two_valence_bands_from_its_parents_under_this_strain_eV": 0.069, "small_cells_own_highest_level_above_the_valence_edge_eV": -0.001, "structure_before_relaxing": {"cell_A": [[7.99, 0.0, 0.0], [0.0, 11.3, 0.0], [0.0, 0.0, 8.115]], "symbols": ["In", "As", "Ga", "As", "Ga", "As", "In", "As", "Ga", "As", "Ga", "As", "Ga", "As", "Ga", "As", "Ga", "As", "Ga", "As", "Ga", "As", "Ga", "As", "Ga", "As", "Ga", "As", "Ga", "As", "Ga", "As"], "positions_A": [[0.0, 0.0, 1.014], [0.0, 1.412, 3.043], [1.998, 2.825, 3.043], [1.998, 4.238, 1.014], [0.0, 0.0, 5.072], [0.0, 1.412, 7.101], [1.998, 2.825, 7.101], [1.998, 4.238, 5.072], [0.0, 5.65, 1.014], [0.0, 7.062, 3.043], [1.998, 8.475, 3.043], [1.998, 9.888, 1.014], [0.0, 5.65, 5.072], [0.0, 7.062, 7.101], [1.998, 8.475, 7.101], [1.998, 9.888, 5.072], [3.995, 0.0, 1.014], [3.995, 1.412, 3.043], [5.993, 2.825, 3.043], [5.993, 4.238, 1.014], [3.995, 0.0, 5.072], [3.995, 1.412, 7.101], [5.993, 2.825, 7.101], [5.993, 4.238, 5.072], [3.995, 5.65, 1.014], [3.995, 7.062, 3.043], [5.993, 8.475, 3.043], [5.993, 9.888, 1.014], [3.995, 5.65, 5.072], [3.995, 7.062, 7.101], [5.993, 8.475, 7.101], [5.993, 9.888, 5.072]]}, "structure_after_relaxing": {"cell_A": [[7.99, 0.0, 0.0], [0.0, 11.3, 0.0], [0.0, 0.0, 8.117]], "symbols": ["In", "As", "Ga", "As", "Ga", "As", "In", "As", "Ga", "As", "Ga", "As", "Ga", "As", "Ga", "As", "Ga", "As", "Ga", "As", "Ga", "As", "Ga", "As", "Ga", "As", "Ga", "As", "Ga", "As", "Ga", "As"], "positions_A": [[-0.012, -0.007, 1.033], [0.003, 1.493, 3.137], [2.017, 2.86, 3.064], [1.998, 4.314, 1.11], [-0.014, -0.017, 5.052], [-0.09, 1.407, 7.004], [2.02, 2.86, 7.09], [2.007, 4.339, 4.983], [-0.017, 5.679, 1.031], [-0.013, 7.08, 3.044], [2.012, 8.457, 3.059], [2.085, 9.798, 1.015], [-0.021, 5.682, 5.057], [-0.0, 7.054, 7.102], [2.011, 8.456, 7.085], [1.997, 9.879, 5.071], [4.011, -0.027, 1.033], [3.996, 1.405, 3.044], [5.976, 2.856, 3.06], [5.992, 4.231, 1.013], [4.009, -0.02, 5.057], [4.084, 1.318, 7.106], [5.971, 2.849, 7.085], [5.975, 4.256, 5.074], [4.012, 5.678, 1.032], [4.01, 7.058, 3.057], [5.98, 8.459, 3.057], [5.908, 9.775, 1.022], [4.01, 5.684, 5.058], [3.995, 7.033, 7.09], [5.98, 8.452, 7.082], [5.994, 9.857, 5.057]]}}, "superlattice_before_relaxing": {"cell_A": [[7.99, 0.0, 0.0], [0.0, 11.3, 0.0], [0.0, 0.0, 32.465]], "symbols": ["Ge", "Ge", "Ge", "Ge", "Ge", "Ge", "Ge", "Ge", "Ge", "Ge", "Ge", "Ge", "Ge", "Sn", "Ge", "Ge", "Ge", "Ge", "Ge", "Ge", "Ge", "Ge", "Ge", "Ge", "Ge", "Ge", "Ge", "Ge", "Ge", "Ge", "Ge", "Sn", "Ge", "Ge", "Ge", "Ge", "Ge", "Ge", "Ge", "Ge", "Ge", "Ge", "Ge", "Ge", "Ge", "Sn", "Ge", "Ge", "Ge", "Ge", "Ge", "Ge", "Ge", "Ge", "Ge", "Ge", "Ge", "Ge", "Ge", "Ge", "Ge", "Ge", "Ge", "Sn", "In", "As", "Ga", "As", "Ga", "As", "In", "As", "Ga", "As", "Ga", "As", "Ga", "As", "Ga", "As", "Ga", "As", "Ga", "As", "Ga", "As", "Ga", "As", "Ga", "As", "Ga", "As", "Ga", "As", "Ga", "As", "In", "As", "Ga", "As", "Ga", "As", "In", "As", "Ga", "As", "Ga", "As", "Ga", "As", "Ga", "As", "Ga", "As", "Ga", "As", "Ga", "As", "Ga", "As", "Ga", "As", "Ga", "As", "Ga", "As", "Ga", "As"], "positions_A": [[0.003, 0.005, 1.016], [0.017, 1.429, 3.03], [2.015, 2.831, 3.028], [2.011, 4.206, 1.03], [0.086, 0.081, 5.074], [0.017, 1.43, 7.116], [1.997, 2.853, 7.116], [2.012, 4.211, 5.055], [0.013, 5.556, 1.098], [0.019, 7.027, 3.023], [2.002, 8.481, 3.04], [2.014, 9.906, 1.027], [7.989, 5.581, 4.983], [0.014, 7.033, 7.113], [2.08, 8.563, 7.098], [2.018, 9.915, 5.055], [3.994, 0.028, 1.034], [3.98, 1.429, 3.031], [5.977, 2.808, 3.043], [5.975, 4.207, 1.03], [3.916, 0.106, 5.06], [3.98, 1.433, 7.118], [5.994, 2.831, 7.1], [5.976, 4.209, 5.055], [3.975, 5.634, 1.015], [3.981, 7.033, 3.026], [5.995, 8.399, 2.957], [5.977, 9.901, 1.037], [3.994, 5.658, 5.071], [3.972, 7.04, 7.118], [5.901, 8.482, 7.197], [5.981, 9.896, 5.058], [0.003, 0.005, 9.131], [0.017, 1.429, 11.146], [2.015, 2.831, 11.144], [2.011, 4.206, 9.146], [0.086, 0.081, 13.189], [0.017, 1.43, 15.232], [1.997, 2.853, 15.232], [2.012, 4.211, 13.171], [0.013, 5.556, 9.214], [0.019, 7.027, 11.139], [2.002, 8.481, 11.156], [2.014, 9.906, 9.143], [7.989, 5.581, 13.099], [0.014, 7.033, 15.229], [2.08, 8.563, 15.214], [2.018, 9.915, 13.171], [3.994, 0.028, 9.15], [3.98, 1.429, 11.147], [5.977, 2.808, 11.159], [5.975, 4.207, 9.146], [3.916, 0.106, 13.176], [3.98, 1.433, 15.234], [5.994, 2.831, 15.216], [5.976, 4.209, 13.171], [3.975, 5.634, 9.131], [3.981, 7.033, 11.142], [5.995, 8.399, 11.073], [5.977, 9.901, 9.153], [3.994, 5.658, 13.187], [3.972, 7.04, 15.234], [5.901, 8.482, 15.313], [5.981, 9.896, 13.174], [7.978, 11.293, 17.265], [0.003, 1.493, 19.369], [2.017, 2.86, 19.295], [1.998, 4.314, 17.341], [7.976, 11.283, 21.283], [7.9, 1.407, 23.236], [2.02, 2.86, 23.322], [2.007, 4.339, 21.215], [7.973, 5.679, 17.263], [7.977, 7.08, 19.276], [2.012, 8.457, 19.291], [2.085, 9.798, 17.246], [7.97, 5.682, 21.289], [7.99, 7.054, 23.334], [2.011, 8.456, 23.317], [1.997, 9.879, 21.303], [4.011, 11.273, 17.265], [3.996, 1.405, 19.276], [5.976, 2.856, 19.292], [5.992, 4.231, 17.245], [4.009, 11.28, 21.289], [4.084, 1.318, 23.338], [5.971, 2.849, 23.316], [5.975, 4.256, 21.306], [4.012, 5.678, 17.264], [4.01, 7.058, 19.289], [5.98, 8.459, 19.289], [5.908, 9.775, 17.254], [4.01, 5.684, 21.29], [3.995, 7.033, 23.322], [5.98, 8.452, 23.314], [5.994, 9.857, 21.288], [7.978, 11.293, 25.382], [0.003, 1.493, 27.486], [2.017, 2.86, 27.412], [1.998, 4.314, 25.458], [7.976, 11.283, 29.4], [7.9, 1.407, 31.353], [2.02, 2.86, 31.439], [2.007, 4.339, 29.332], [7.973, 5.679, 25.38], [7.977, 7.08, 27.393], [2.012, 8.457, 27.408], [2.085, 9.798, 25.363], [7.97, 5.682, 29.406], [7.99, 7.054, 31.45], [2.011, 8.456, 31.434], [1.997, 9.879, 29.42], [4.011, 11.273, 25.382], [3.996, 1.405, 27.393], [5.976, 2.856, 27.409], [5.992, 4.231, 25.362], [4.009, 11.28, 29.406], [4.084, 1.318, 31.455], [5.971, 2.849, 31.433], [5.975, 4.256, 29.422], [4.012, 5.678, 25.381], [4.01, 7.058, 27.406], [5.98, 8.459, 27.406], [5.908, 9.775, 25.371], [4.01, 5.684, 29.407], [3.995, 7.033, 31.439], [5.98, 8.452, 31.431], [5.994, 9.857, 29.405]]}, "superlattice_after_relaxing": {"cell_A": [[7.99, 0.0, 0.0], [0.0, 11.3, 0.0], [0.0, 0.0, 32.465]], "symbols": ["Ge", "Ge", "Ge", "Ge", "Ge", "Ge", "Ge", "Ge", "Ge", "Ge", "Ge", "Ge", "Ge", "Sn", "Ge", "Ge", "Ge", "Ge", "Ge", "Ge", "Ge", "Ge", "Ge", "Ge", "Ge", "Ge", "Ge", "Ge", "Ge", "Ge", "Ge", "Sn", "Ge", "Ge", "Ge", "Ge", "Ge", "Ge", "Ge", "Ge", "Ge", "Ge", "Ge", "Ge", "Ge", "Sn", "Ge", "Ge", "Ge", "Ge", "Ge", "Ge", "Ge", "Ge", "Ge", "Ge", "Ge", "Ge", "Ge", "Ge", "Ge", "Ge", "Ge", "Sn", "In", "As", "Ga", "As", "Ga", "As", "In", "As", "Ga", "As", "Ga", "As", "Ga", "As", "Ga", "As", "Ga", "As", "Ga", "As", "Ga", "As", "Ga", "As", "Ga", "As", "Ga", "As", "Ga", "As", "Ga", "As", "In", "As", "Ga", "As", "Ga", "As", "In", "As", "Ga", "As", "Ga", "As", "Ga", "As", "Ga", "As", "Ga", "As", "Ga", "As", "Ga", "As", "Ga", "As", "Ga", "As", "Ga", "As", "Ga", "As", "Ga", "As"], "positions_A": [[-0.013, -0.004, 1.088], [0.021, 1.536, 3.015], [2.011, 2.956, 3.024], [1.997, 4.348, 1.046], [0.094, 0.186, 5.053], [0.021, 1.532, 7.093], [2.0, 2.954, 7.128], [2.02, 4.294, 5.069], [-0.008, 5.707, 0.998], [0.015, 7.134, 2.975], [2.005, 8.574, 3.045], [1.993, 9.898, 0.984], [7.994, 5.658, 4.924], [0.015, 7.126, 7.061], [2.083, 8.66, 7.086], [2.025, 10.018, 5.047], [4.012, -0.021, 1.043], [3.98, 1.529, 2.959], [5.985, 2.917, 3.017], [5.997, 4.267, 0.973], [3.914, 0.225, 5.018], [3.981, 1.534, 7.094], [5.997, 2.93, 7.095], [5.976, 4.293, 5.044], [4.007, 5.698, 1.044], [3.99, 7.134, 3.026], [5.996, 8.492, 2.965], [6.001, 9.868, 0.971], [3.998, 5.743, 5.056], [3.976, 7.138, 7.095], [5.902, 8.582, 7.186], [5.98, 10.011, 5.049], [0.005, 0.101, 9.091], [0.018, 1.518, 11.096], [2.014, 2.924, 11.143], [2.015, 4.311, 9.151], [0.088, 0.182, 13.133], [0.022, 1.563, 15.127], [2.018, 2.937, 15.172], [2.022, 4.341, 13.149], [0.016, 5.666, 9.187], [0.018, 7.133, 11.123], [2.001, 8.587, 11.153], [2.015, 10.002, 9.132], [7.987, 5.698, 13.093], [0.018, 7.039, 15.304], [2.087, 8.565, 15.176], [2.022, 10.013, 13.18], [3.996, 0.124, 9.123], [3.982, 1.519, 11.128], [5.98, 2.902, 11.15], [5.978, 4.311, 9.139], [3.919, 0.207, 13.169], [3.973, 1.477, 15.258], [5.972, 2.898, 15.158], [5.968, 4.33, 13.149], [3.98, 5.74, 9.111], [3.985, 7.151, 11.11], [5.999, 8.513, 11.083], [5.981, 10.0, 9.147], [3.998, 5.776, 13.138], [3.964, 7.035, 15.243], [5.887, 8.479, 15.31], [5.983, 9.989, 13.214], [7.993, 11.314, 17.183], [-0.01, 1.375, 19.395], [2.015, 2.72, 19.3], [2.014, 4.142, 17.307], [7.967, 11.176, 21.314], [7.896, 1.307, 23.266], [2.016, 2.767, 23.3], [1.999, 4.255, 21.187], [7.997, 5.522, 17.371], [7.976, 6.981, 19.328], [2.01, 8.362, 19.3], [2.095, 9.794, 17.292], [7.965, 5.601, 21.338], [7.989, 6.959, 23.376], [2.008, 8.359, 23.334], [1.99, 9.777, 21.318], [3.985, 11.323, 17.248], [3.993, 1.298, 19.346], [5.964, 2.738, 19.325], [5.969, 4.152, 17.296], [4.007, 11.163, 21.332], [4.08, 1.224, 23.358], [5.968, 2.753, 23.324], [5.974, 4.17, 21.318], [3.978, 5.609, 17.236], [4.002, 6.957, 19.29], [5.972, 8.371, 19.3], [5.889, 9.813, 17.333], [4.005, 5.597, 21.304], [3.989, 6.933, 23.347], [5.976, 8.348, 23.336], [5.989, 9.744, 21.315], [7.978, 11.208, 25.431], [0.003, 1.409, 27.546], [2.02, 2.77, 27.414], [1.995, 4.206, 25.45], [7.978, 11.177, 29.452], [7.901, 1.26, 31.467], [2.0, 2.779, 31.488], [2.008, 4.226, 29.347], [7.974, 5.574, 25.4], [7.979, 6.979, 27.401], [2.015, 8.356, 27.407], [2.083, 9.707, 25.373], [7.975, 5.573, 29.401], [7.991, 7.021, 31.394], [1.995, 8.456, 31.473], [2.0, 9.784, 29.404], [4.008, 11.181, 25.4], [3.997, 1.318, 27.403], [5.975, 2.768, 27.417], [5.991, 4.131, 25.369], [4.012, 11.176, 29.396], [4.088, 1.261, 31.42], [5.994, 2.782, 31.488], [5.984, 4.146, 29.439], [4.007, 5.572, 25.4], [4.009, 6.947, 27.431], [5.978, 8.354, 27.393], [5.906, 9.685, 25.377], [4.012, 5.581, 29.45], [3.999, 7.033, 31.441], [5.999, 8.461, 31.447], [5.994, 9.763, 29.371]]}, "run_times": ["r²SCAN+rVV10 relaxation of a strained layer in VASP, 2 runs (32 atoms): 1,338 to 1,454 s each on 16 vCPUs (AMD EPYC, Intel Xeon).", "r²SCAN and HSE06 levels of a strained layer in VASP, 2 runs (32 atoms): 1,395 to 3,406 s each on 16 vCPUs (Intel Xeon).", "r²SCAN levels of a strained layer, without and with spin–orbit coupling, in VASP, 2 runs (32 atoms): 514 to 785 s each on 16 vCPUs (AMD EPYC).", "r²SCAN relaxation of the superlattice in VASP (128 atoms): 3,531 s on 60 vCPUs (AMD EPYC)."]}